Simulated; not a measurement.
{"formula": "C18H20N4O4", "space_group": "P1", "property": "Bader charges", "method": {"name": "r²SCAN+rVV10, with Bader's analysis of the density", "program": "our DFT code", "known_error": "In our tests on over 100 crystals, our DFT code's and VASP's mean charges of an element differed by 0.01 e in the median, and by about 0.3 e at most, in perchlorates, where our DFT code's match a calculation with all the electrons."}, "notes": ["Sites are numbered by element in the order of the structure's list, and are given only where an element's atoms differ by 0.05 e or more.", "A Bader charge is not an oxidation state: in a salt it's usually smaller, and in an alloy it also counts how the atoms share the space.", "Our own script averages the atoms' charges, and gives any maximum of the density on a bond between two like atoms of a non-metal or metalloid to those atoms.", "The remaining notes are on the crystal's structure and ground state.", "In a crystal of molecules, the gap in r²SCAN+rVV10 was typically 35 to 45% narrower than by G₀W₀ in our tests."], "structure": {"cell": {"a": 5.161, "b": 7.648, "c": 10.388, "alpha": 81.66, "beta": 81.84, "gamma": 89.24}, "sites": [["C", "1a", 0, 0, 0], ["C", "1a", 0.0248, 0.9344, 0.2693], ["C", "1a", 0.2009, 0.0764, 0.0506], ["C", "1a", 0.2124, 0.0448, 0.1835], ["C", "1a", 0.2349, 0.9502, 0.4686], ["C", "1a", 0.2306, 0.8266, 0.5981], ["C", "1a", 0.3129, 0.5662, 0.0753], ["C", "1a", 0.3722, 0.4313, 0.2994], ["C", "1a", 0.3934, 0.6037, 0.941], ["C", "1a", 0.4684, 0.4633, 0.1559], ["C", "1a", 0.4864, 0.3775, 0.5225], ["C", "1a", 0.4904, 0.5648, 0.557], ["C", "1a", 0.6283, 0.5363, 0.8858], ["C", "1a", 0.6745, 0.2584, 0.5926], ["C", "1a", 0.7032, 0.3946, 0.1003], ["C", "1a", 0.7809, 0.4303, 0.9654], ["C", "1a", 0.8123, 0.8901, 0.0826], ["C", "1a", 0.8248, 0.8577, 0.2148], ["H", "1a", 0.0451, 0.8398, 0.6607], ["H", "1a", 0.095, 0.5792, 0.5648], ["H", "1a", 0.1308, 0.6174, 0.1198], ["H", "1a", 0.2087, 0.0859, 0.4898], ["H", "1a", 0.2731, 0.6861, 0.8795], ["H", "1a", 0.2877, 0.325, 0.5478], ["H", "1a", 0.3456, 0.1602, -0.0149], ["H", "1a", 0.368, 0.1043, 0.2222], ["H", "1a", 0.3892, 0.8625, 0.6485], ["H", "1a", 0.4253, 0.9436, 0.4078], ["H", "1a", 0.6192, 0.2464, 0.6986], ["H", "1a", 0.6935, 0.5675, 0.7812], ["H", "1a", 0.6605, 0.831, 0.0409], ["H", "1a", 0.6712, 0.1262, 0.565], ["H", "1a", 0.6831, 0.7696, 0.279], ["H", "1a", 0.7495, 0.4086, 0.3446], ["H", "1a", 0.8253, 0.3121, 0.1608], ["H", "1a", 0.8734, 0.3104, 0.5666], ["H", "1a", 0.89, 0.8149, 0.453], ["H", "1a", 0.9629, 0.3772, 0.922], ["O", "1a", 0.1368, 0.4403, 0.3426], ["O", "1a", 0.1449, 0.1335, 0.7894], ["O", "1a", 0.7009, 0.6397, 0.5603], ["O", "1a", 0.8008, 0.9632, 0.8221], ["N", "1a", 0.0291, 0.8997, 0.3998], ["N", "1a", 0.2587, 0.6425, 0.5784], ["N", "1a", 0.5557, 0.3923, 0.3801], ["N", "1a", 0.9812, 0.0343, 0.8629]], "relaxed_in": "r²SCAN+rVV10", "starting_structure": "a measured one from the Crystallography Open Database"}, "values": {"mean_charges_e": {"C": 0.26, "H": 0.13, "O": -0.89, "N": -0.9}, "charges_of_unlike_sites_e": {"C1": 0.28, "C2": 0.52, "C3": 0.0, "C4": -0.02, "C5": 0.39, "C6": 0.36, "C7": -0.04, "C8": 1.49, "C9": -0.03, "C10": -0.05, "C11": 0.39, "C12": 1.52, "C13": -0.04, "C14": 0.0, "C15": -0.05, "C16": -0.04, "C17": 0.0, "C18": -0.03, "H1": 0.09, "H2": 0.48, "H3": 0.09, "H4": 0.04, "H5": 0.05, "H6": 0.06, "H7": 0.11, "H8": 0.06, "H9": 0.07, "H10": 0.03, "H11": 0.06, "H12": 0.08, "H13": 0.12, "H14": 0.02, "H15": 0.05, "H16": 0.49, "H17": 0.07, "H18": 0.03, "H19": 0.49, "H20": 0.07, "O1": -1.25, "O2": -0.53, "O3": -1.27, "O4": -0.52, "N1": -1.31, "N2": -1.31, "N3": -1.28, "N4": 0.27}, "mean_basin_volumes_Å3": {"C": 9.4, "H": 5.6, "O": 17.0, "N": 12.3}}, "ground_state": {"method": "r²SCAN+rVV10", "program": "our DFT code", "energy_above_hull_meV_per_atom": 228, "magnetic_order": "none"}, "notes_on_the_results": {"notes": ["The remaining notes are on the crystal's structure and ground state.", "Its volume ends 6% smaller than in the measured structure from which it began. The calculation leaves out thermal and zero-point expansion."]}, "run_times": {"this_property": ["Our DFT code, r²SCAN+rVV10 single point with Bader charges (46 atoms, 96 k-points): 48 s on 16 vCPUs (AMD EPYC)."]}}